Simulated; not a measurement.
{"formula": "Mn2Al3", "space_group": "P4_132", "property": "phonon spectrum", "method": {"name": "harmonic phonons by finite displacements in r²SCAN", "program": "The DFT code for the forces and phonopy 4.13 for the interpolation, with our own scripts for the force constants and sums", "known_error": "In our tests on crystals that r²SCAN makes magnetic metals, the highest optical frequency at Γ, without any longitudinal shift, was typically 4% from the measured one and at worst 19% (12 crystals), but it gave a stable ferromagnet (hcp Co) a large imaginary mode in two programs."}, "notes": ["The force constants are from frozen waves at 6 distinct wavevectors, on a superlattice that is at least 13 Å across.", "The k-mesh stands for a supercell 37 Å across, and not the 48 or more that we aim at in a metal, to keep within our limits on one calculation's memory and time.", "Its magnetic state has less symmetry than its space group, as has any distortion that comes with it, which can split modes, and where it makes two kinds of one named point, the softer is listed.", "The electrons are smeared by 0.15 eV, which weakens any anomaly that comes from the Fermi surface.", "The sums over the modes are given whether or not the crystal survives to each temperature, and leave out anharmonicity, thermal expansion, the electrons' part and the spins' part.", "The k-points can move a metal's low modes far: in our tests a denser mesh raised one by half in one metal, and made a large imaginary one real in another.", "An instability that the Fermi surface causes between the calculated wavevectors could be missed, as could a weak one to a uniform strain.", "The Debye temperature is that of a Debye spectrum with the same mean frequency, and can lie far from the usual one, which rests on the sound waves.", "The dispersion's lines are in the reciprocal axes of the conventional cell, and run from Γ up to the wave that doubles the primitive cell. A point with * is interpolated, which is least sure for the lowest branches, and can make a real mode imaginary. The moments make some equivalent directions unlike. Each line is only one of those, and its indices don't say which.", "The remaining notes are on the crystal's structure and ground state.", "r²SCAN can give a metal moments that are too large, or that the real one lacks, and can choose the wrong order."], "caution": "The crystal's structure or ground state is in some doubt; see the notes after the results.", "values": {"has_imaginary_modes": false, "highest_frequency_cm-1": 374, "optical_frequencies_at_gamma_cm-1": [136, 138, 139, 140, 145, 155, 165, 165, 169, 170, 183, 184, 188, 193, 194, 195, 205, 211, 213, 214, 216, 219, 222, 223, 226, 228, 230, 230, 238, 239, 244, 245, 253, 257, 258, 258, 259, 260, 291, 292, 295, 302, 303, 306, 306, 306, 310, 316, 321, 343, 347, 348, 352, 354, 359, 360, 367], "frequencies_at_zone_boundary_cm-1": {"X": [91, 91, 95, 95, 121, 121, 146, 146, 156, 156, 159, 159, 173, 173, 190, 190, 193, 193, 197, 197, 203, 203, 206, 206, 221, 221, 225, 225, 230, 230, 240, 240, 244, 244, 248, 248, 252, 252, 268, 268, 273, 273, 287, 287, 294, 294, 309, 309, 320, 320, 330, 330, 338, 338, 345, 345, 354, 354, 368, 368], "M": [94, 107, 111, 113, 127, 130, 144, 150, 158, 160, 173, 174, 174, 184, 185, 185, 190, 192, 201, 203, 203, 205, 210, 212, 216, 218, 223, 224, 229, 231, 232, 238, 240, 241, 253, 256, 261, 262, 268, 271, 273, 273, 276, 283, 294, 299, 307, 319, 320, 322, 323, 325, 338, 344, 344, 347, 352, 356, 360, 374], "R": [129, 129, 130, 130, 132, 132, 137, 137, 159, 159, 163, 163, 172, 172, 175, 175, 187, 187, 193, 193, 212, 212, 214, 214, 221, 221, 231, 231, 238, 238, 241, 241, 252, 252, 254, 254, 258, 258, 262, 262, 266, 266, 270, 270, 300, 300, 310, 310, 328, 328, 331, 331, 336, 336, 338, 338, 357, 357, 370, 370]}, "dispersion_cm-1": {"(ζ, 0, 0)": {"ζ = 0": [0, 0, 0, 136, 138, 139, 140, 145, 155, 165, 165, 169, 170, 183, 184, 188, 193, 194, 195, 205, 211, 213, 214, 216, 219, 222, 223, 226, 228, 230, 230, 238, 239, 244, 245, 253, 257, 258, 259, 259, 260, 291, 292, 295, 302, 303, 306, 306, 306, 310, 316, 321, 343, 347, 348, 352, 354, 359, 360, 367], "ζ = 1/4*": [47, 51, 71, 126, 130, 132, 137, 150, 151, 157, 161, 168, 179, 180, 183, 189, 191, 197, 201, 204, 204, 209, 209, 213, 217, 219, 223, 224, 232, 234, 235, 238, 239, 240, 245, 251, 254, 255, 259, 268, 275, 282, 285, 288, 295, 302, 305, 309, 313, 318, 319, 330, 341, 344, 345, 351, 352, 355, 366, 368], "ζ = 1/2": [91, 91, 95, 95, 121, 121, 146, 146, 156, 156, 159, 159, 173, 173, 190, 190, 193, 193, 197, 197, 203, 203, 206, 206, 221, 221, 225, 225, 230, 230, 240, 240, 244, 244, 248, 248, 252, 252, 268, 268, 273, 273, 287, 287, 294, 294, 309, 309, 320, 320, 330, 330, 338, 338, 345, 345, 354, 354, 368, 368]}, "(ζ, ζ, 0)": {"ζ = 0": [0, 0, 0, 136, 138, 139, 140, 145, 155, 165, 165, 169, 170, 183, 184, 188, 193, 194, 195, 205, 211, 213, 214, 216, 219, 222, 223, 226, 228, 230, 230, 238, 239, 244, 245, 253, 257, 258, 259, 259, 260, 291, 292, 295, 302, 303, 306, 306, 306, 310, 316, 321, 343, 347, 348, 352, 354, 359, 360, 367], "ζ = 1/4*": [56, 68, 107, 114, 128, 138, 141, 146, 151, 156, 162, 169, 175, 178, 183, 187, 192, 194, 200, 202, 204, 208, 210, 212, 216, 220, 224, 225, 229, 234, 236, 238, 240, 246, 247, 253, 255, 258, 263, 269, 271, 277, 281, 290, 292, 296, 308, 310, 317, 319, 329, 334, 336, 339, 346, 349, 352, 357, 366, 368], "ζ = 1/2": [97, 97, 112, 112, 126, 126, 144, 144, 161, 161, 173, 173, 177, 177, 184, 184, 189, 189, 201, 201, 203, 203, 215, 215, 217, 217, 223, 223, 229, 229, 232, 232, 243, 243, 252, 252, 262, 262, 269, 269, 276, 276, 277, 277, 296, 296, 315, 315, 320, 320, 326, 326, 341, 341, 345, 345, 354, 354, 368, 368]}, "(ζ, ζ, ζ)": {"ζ = 0": [0, 0, 0, 136, 138, 139, 140, 145, 155, 165, 165, 169, 170, 183, 184, 188, 193, 194, 195, 205, 211, 213, 214, 216, 219, 222, 223, 226, 228, 230, 230, 238, 239, 244, 245, 253, 257, 258, 259, 259, 260, 291, 292, 295, 302, 303, 306, 306, 306, 310, 316, 321, 343, 347, 348, 352, 354, 359, 360, 367], "ζ = 1/4*": [72, 77, 110, 126, 135, 142, 144, 148, 153, 155, 157, 159, 174, 177, 182, 187, 193, 195, 196, 202, 205, 207, 211, 214, 217, 218, 224, 227, 230, 236, 239, 240, 243, 246, 250, 250, 256, 259, 265, 269, 269, 276, 278, 289, 290, 295, 303, 319, 320, 323, 327, 334, 335, 340, 341, 346, 351, 357, 365, 372], "ζ = 1/2": [129, 129, 130, 130, 132, 132, 137, 137, 159, 159, 163, 163, 172, 172, 175, 175, 187, 187, 193, 193, 212, 212, 214, 214, 221, 221, 231, 231, 238, 238, 241, 241, 252, 252, 254, 254, 258, 258, 262, 262, 266, 266, 270, 270, 300, 300, 310, 310, 328, 328, 331, 331, 336, 336, 338, 338, 357, 357, 370, 370]}}, "density_of_states": {"bin_width_cm-1": 20, "percent_of_modes": [0, 0, 0, 1, 2, 3, 4, 7, 6, 9, 10, 11, 10, 8, 6, 5, 7, 7, 3]}, "mean_frequency_cm-1": 237, "mean_frequency_by_element_cm-1": {"Mn": 199, "Al": 262}, "debye_temperature_of_the_mean_frequency_K": 455, "widest_gap_cm-1": 0, "zero_point_energy_meV_per_atom": 44.1, "vibrational_free_energy_meV_per_atom": {"50 K": 44, "100 K": 42, "200 K": 31, "298 K": 10, "600 K": -95, "1000 K": -292}, "vibrational_entropy_J_per_K_mol_atoms": {"50 K": 0.9, "100 K": 5.4, "200 K": 16.1, "298 K": 24.5, "600 K": 40.9, "1000 K": 53.4}, "isochoric_heat_capacity_J_per_K_mol_atoms": {"50 K": 2.8, "100 K": 10.9, "200 K": 19.5, "298 K": 22.2, "600 K": 24.2, "1000 K": 24.7}, "isochoric_specific_heat_at_298_K_J_per_g_K": 0.582, "mean_on_site_force_constant_N_per_m": {"Mn": 140, "Al": 118}, "rms_displacement_along_one_axis_at_298_K_Å": {"Mn": 0.073, "Al": 0.081}, "rms_displacement_along_one_axis_at_0_K_Å": {"Mn": 0.042, "Al": 0.052}}, "structure": {"cell": {"a": 6.538}, "sites": [["Mn", "8c", 0.0638, 0.0638, 0.0638], ["Al", "12d", 0.125, 0.2011, 0.4511]], "relaxed_in": "r²SCAN", "starting_structure": "a calculated one from the Materials Project"}, "ground_state": {"method": "r²SCAN", "program": "dft", "energy_above_hull_meV_per_atom": 92, "magnetic_order": "antiferromagnetic"}, "notes_on_the_results": {"notes": ["The zone's boundary is listed only where a wave doubles the cell. The softest mode there has 67% of its kinetic energy on Mn and 33% on Al, and moves the atoms mostly across the wavevector. Mn moves furthest.", "The spectrum has no gap wider than 6 cm⁻¹.", "The forces are those of its calculated antiferromagnetic order at 0 K.", "The remaining notes are on the crystal's structure and ground state.", "In its magnetic order, a distortion strains the crystal by up to 0.9% and shifts atoms by up to 0.04 Å, which is averaged out in the structure that is given."]}, "run_times": {"this_property": ["r²SCAN single point, 139 runs (spin-polarised): from 34 s (40 atoms, 64 k-points) to 2.0 min (80 atoms, 32 k-points) on 16 vCPUs (AMD EPYC), summing to 3.4 h.", "phonopy, phonon spectrum and thermal properties from given force constants (20 atoms): 2 s on 4 vCPUs (AMD EPYC).", "phonopy, phonon density of states from given force constants (20 atoms): 1 s on 4 vCPUs (Intel Xeon).", "phonopy, phonon dispersion from given force constants (20 atoms): 1 s on 4 vCPUs (Intel Xeon).", "Together these used 55 vCPU-hours."]}}